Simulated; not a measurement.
{"fragment": "SiH2I", "formula": "SiH2I", "covered_by": "(EtCp)*, 5 in the cell, or 3.4 a nm²", "abbreviations": {"EtCp": "ethylcyclopentadienyl, C7H9"}, "face": "CoSi₂(111)", "about": "Part of a network of reactions for the thermal atomic layer deposition of CoSi2 on itself. The slab was cut from the crystal at rev-vdW-DF2's lattice (a = 5.349 Å), and is 10.7 Å thick, with its lowest 50% of atoms held and Si outermost. In rev-vdW-DF2 it had the lowest surface energy of 18 endings of 9 low-index faces that aren't polar, each in its smallest cell, at chemical potentials midway between those of the film's equilibria with its two neighbouring solids. In rev-vdW-DF2's tests of this slab with Cl, CO and an adatom, a finer k-mesh than the energies' moved an energy of adsorption by up to 0.02 eV (1.6%), a wider cell (where the site was the same) by 0.01 eV (1.2%), and more held layers by 0.09 eV (7.5%), where the percentages are of those energies' mean size.", "method": "Plane-wave PAW DFT in our DFT code. rev-vdW-DF2 made the structures and vibrations, from starts that learned potentials proposed, and r²SCAN+rVV10, optB88-vdW and RPBE are single points on those structures. optB88-vdW is close kin to rev-vdW-DF2, so their agreement shows little. RPBE has no dispersion, so it binds large fragments too weakly, to the slab and to each other. A star marks what is adsorbed. Energies are electronic, with no zero-point energy unless they say so. PET-MAD ran with D3 dispersion. The slab is Co48Si96, with its lowest 72 atoms held, in a cell of 1.49 nm² by 30 Å, with a dipole correction. Its k-mesh is 2×2 shifted for structures and 3×3 shifted for energies, which are extrapolated from a Gaussian smearing of 0.2 eV. Each energy had a search for lower electronic states. rev-vdW-DF2's also tested for a magnet, and the other methods have spin only where it found one. In a bond or a structure the slab's atoms are marked (s) and the layer's (l), and z is from the slab's highest atom under the layer alone. Atoms count as bonded within 1.22 times the sum of their covalent radii plus 0.1 Å, and hollows of different stacking aren't told apart. Wavenumbers are with the slab held still, so by the reduced mass the stretch of a bond to one of its atoms is too low, by up to about half where that atom is much the lighter. The layer is held still too, so the stretch of a heavy atom's bond to one of its light atoms can be several times too low. The layer's copies are spectators, and whatever the equation names is added to them. Every structure has that same count, which stay whole on the slab but are arranged anew, and its energy is taken against the layer alone, as its own search arranged it, which needn't be the lowest way. What is added can squeeze the spectators into the rest of a small cell, which can cost more than on a wide face at this coverage. Only a metal atom that is added, bare or in a complex, may bond to spectators, and not if one of its ligands is their like. Any other bond to one counts as another species, and so as another step. Whether such a layer would form, or last at a process's temperature, isn't tested here.", "the_layer_alone_in_rev-vdW-DF2": {"copies_by_their_bonds": {"C to 1 Co and 1 Si (×2); C to 1 Si": 1, "C to 1 Co and 1 Si; C to 1 Si (×2)": 1, "C to 1 Co; C to 1 Co and 1 Si; C to 1 Si": 1, "C to 1 Co; C to 1 Si (×2)": 1, "C to 1 Si": 1}}, "known_errors": ["Against 9 binding energies of H, O and small molecules on Ru, Rh and Ir, derived from measurements, the mean absolute error was 0.33 eV (29% of the mean size) in rev-vdW-DF2, 0.49 (43%) in r²SCAN+rVV10, 0.33 (29%) in optB88-vdW and 0.29 (25%) in RPBE. In rev-vdW-DF2, all of them were too strong. RPBE's error is mostly that of NH₃ and two alkanes, which it binds too weakly or not at all. In rev-vdW-DF2, 7 differences between them of over 0.2 eV (0.61 on average) were 25% off, and 100% had the right sign. So rev-vdW-DF2 missed our pass mark (0.2 eV and 25%, with differences under 50% off and 85% right in sign). Trends between faces are barely tested. No measured case had a halogen, a precursor or a large ligand, or was on Mo or a compound.", "That check is of clean faces. Among spectators only two values were checked, water's binding among O on Ru and CO's barrier to burning among O on Rh (with 0.44 of a layer, against the measured 0.5), and the mean absolute error was 0.18 eV (20% of the mean size) in rev-vdW-DF2, 0.33 (37%) in r²SCAN+rVV10, 0.18 (21%) in optB88-vdW and 0.27 (30%) in RPBE. These are too few for a pass.", "A lower arrangement may exist. A fragment that is no step's reactant has seldom had such a start.", "Of 161 random states and tops on covered faces, a search twice as long from another seed found one lower by over 0.1 eV for 29 (18%), by 1.12 eV at most, and only a higher one for 25. It found one for 1 of the 2 that had none.", "In 14 random cases with no spin in the narrower cells, VASP's r²SCAN+rVV10 gave the saddles' heights over their two ends within 0.008 eV of this program's on average (1.0% of their mean size), and 0.04 eV at worst."], "search": "The learned potential PET-MAD relaxed 68 starts, and then 48 changes to the lowest. Some were set aside, as it bonded to a spectator (8 starts); two spectators came within bonding distance (5 starts); it broke up (5 starts); a spectator broke up (1 start). Another learned potential relaxed the lowest again. DFT relaxed 4 of the proposed structures.", "reaction": "SiH4(g) + HI(g) → SiH2I* + 1.5 H2(g)", "its_energy_eV": {"covered": {"rev-vdW-DF2": -1.37, "r²SCAN+rVV10": -1.51, "optB88-vdW": -1.54, "RPBE": -0.64, "range": "0.90 eV, 71% of their mean size (0.17 eV without RPBE)", "signs": "agree"}, "clean": {"rev-vdW-DF2": -1.8, "r²SCAN+rVV10": -1.96, "optB88-vdW": -1.77, "RPBE": -1.09}}, "rise_from_the_clean_face_eV": {"rev-vdW-DF2": 0.43, "r²SCAN+rVV10": 0.44, "optB88-vdW": 0.23, "RPBE": 0.44, "range": "0.21 eV, 55% of their mean size (0.21 eV without RPBE)", "signs": "agree"}, "in_rev-vdW-DF2": {"bonded": "Si to 1 Co and 1 Si; H to 1 Si", "bonded_on_the_clean_face": "Si to 1 Co and 1 Si", "bonds_to_the_slab_Å": {"Si1–Co(s)": [2.19], "Si1–Si(s)": [2.5], "H3–Si(s)": [1.69]}, "own_bonds_Å": {"Si1–H2": 1.49, "Si1–H3": 1.7, "Si1–I4": 2.54}, "bader_charge_e": -0.28, "bader_charges_e": {"Si1": 1.47, "H2": -0.61, "H3": -0.69, "I4": -0.46}, "work_function_eV": {"the_layer_alone": 3.71, "with_it": 3.96}, "wavenumbers_cm-1": "49 55 82 222 242 383 435 664 733 1063 1446 2185", "to_the_nearest_spectators_Å": ["H2–C(l) 2.34", "I4–H(l) 2.86", "I4–H(l) 3.05"], "structure_Å": "Si1 0.00 0.00 1.44; H2 -0.31 1.38 1.91; H3 -1.64 -0.43 1.43; I4 0.66 -1.02 3.67; Co(s) 0.58 -0.39 -0.63; Si(s) -1.79 -0.44 -0.25; C(l) -0.14 3.64 2.47; H(l) 1.04 -3.17 1.83; H(l) -2.10 -2.00 2.79"}, "notes": ["Some of the clean face's values are from a cell of another width."], "run_times": ["a search for a fragment's layers with the learned potential PET-MAD (272 atoms): 11,290 s on 16 vCPUs (AMD EPYC).", "anneals by molecular dynamics, and relaxations with a learned potential, and not DFT (224 atoms): 123 s on one shared H100.", "relaxations with a learned potential, and not DFT, 2 runs (224 to 228 atoms): 2 to 3 s each on one shared H100.", "rev-vdW-DF2 relaxation of a slab in our DFT code, 9 runs (224 to 228 atoms): 333 to 853 s each on 16 vCPUs (AMD EPYC, Intel Xeon).", "rev-vdW-DF2 single point on a slab in our DFT code, with a search for lower electronic states, 3 runs (224 to 228 atoms): 294 to 541 s each on 32 vCPUs (AMD EPYC, Intel Xeon).", "a search for a fragment's poses with the learned potential PET-MAD (148 atoms): 428 s on 16 vCPUs (Intel Xeon).", "a search for a fragment's poses among spectators with the learned potential PET-MAD (228 atoms): 2,426 s on 16 vCPUs (AMD EPYC).", "r²SCAN+rVV10 single point on a slab in our DFT code, with a search for lower electronic states, 2 runs (224 to 228 atoms): 221 to 232 s each on 32 vCPUs (AMD EPYC).", "optB88-vdW single point on a slab in our DFT code, with a search for lower electronic states, 2 runs (224 to 228 atoms): 71 to 79 s each on 32 vCPUs (AMD EPYC).", "RPBE single point on a slab in our DFT code, with a search for lower electronic states, 2 runs (224 to 228 atoms): 40 to 49 s each on 32 vCPUs (AMD EPYC).", "rev-vdW-DF2 single point on a slab in our DFT code, with a search for lower electronic states (224 atoms): 77 s on 16 vCPUs (Intel Xeon).", "rev-vdW-DF2 force constants of an adsorbate by finite differences in our DFT code (228 atoms): 817 s on 16 vCPUs (AMD EPYC)."]}